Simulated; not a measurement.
{"material": "amorphous SiO₂/largely crystalline HfO₂ with an oxide layer of 50% Al and 50% W", "family": "dipole layers between amorphous silica and largely crystalline hafnia", "design": {"dopant": "Al", "codopant": "W", "share": 50}, "added_cations_1e14_per_cm2": {"Al": 3.63, "W": 3.63}, "method": "Learned potentials made this structure. NEP89 quenched the two films, and PET-MAD relaxed them, and then, with every mass set to 25 u, melted the middle of the stack at 5000 K, held it at 3200 K for 4.5 ps, cooled it to 1400 K in 9 ps and then to 100 K, and relaxed it. r²SCAN at 500 eV (PAW, Γ point, dipole correction) then relaxed it for up to 12 steps, towards 0.12 eV/Å. Atoms tagged 0 stayed where the potentials put them, and those tagged 2 moved as one body. The undoped stacks' and crystalline oxides' values were calculated beforehand in the DFT code, with the same PAW files. A threshold shift is the vacuum step of a blank, which is the same stack with a layer of HfO₂, less this stack's.", "check_against_measurements": "This method missed its check: for six elements, differences between mean shifts were 0.32 V off, where 0.25 was allowed and predicting no change gives 0.44. That supports a large change's direction, and not its size. The other quantities are unchecked. Measured with Al alone, in other stacks: +40 mV for each 10¹⁴/cm² (Suarez-Segovia et al., IEEE Electron Device Letters), and +0.12 V for 0.56 nm of its oxide (Zheng et al., IEEE Transactions on Electron Devices, 2022). No measured shift was compared for W.", "limits": "There is no silicon channel, gate metal or fixed charge, and the layer was put at the interface by hand. The potentials have no explicit long-range electrostatics. PET-MAD's energies favour large dipoles more than r²SCAN's do, so it probably exaggerates differences between layers. The slab's free faces can set its gap. The melt's height is fixed by an assumed volume for each oxide, which the added thickness mostly repeats.", "note": "This is one small glass. Its step scatters from glass to glass by 0.6 to 1.2 V, depending on the layer, so only the mean of many is a prediction. A state's shares are as the DFT code divides it among the atoms, and another division would give other shares.", "zero_of_the_shifts": "The blank only adds HfO₂ to HfO₂, which should shift nothing, yet its vacuum step lies 0.26 ± 0.05 V from that of the stack with no layer, for an unknown cause. So the zero of these shifts is unsure by about that much, and those from the blank were mostly more negative than the measured ones.", "threshold_shift_of_all_cells_V": {"mean": 0.095, "standard_error": 0.073, "cells": 124, "mean_from_the_stack_with_no_layer": 0.362}, "r2SCAN": {"vacuum_step_hafnia_less_silica_eV": -2.146, "slab_gap_eV": 3.299, "highest_filled_state_shares": {"O": 0.96, "Si": 0.01, "Hf": 0.03, "W": 0.0, "Al": 0.01}, "lowest_empty_state_shares": {"O": 0.39, "Si": 0.0, "Hf": 0.03, "W": 0.55, "Al": 0.02}, "threshold_shift_V": 1.092, "largest_force_left_eV_per_angstrom": 0.077, "dopants": {"Al": {"effective_coordination_number": 4.12, "oxygen_bond_angstrom": 1.817, "share_of_its_oxygens_on_Si": 0.07, "share_of_its_oxygens_on_Hf": 0.73}, "W": {"effective_coordination_number": 4.64, "oxygen_bond_angstrom": 1.832, "share_of_its_oxygens_on_Si": 0.0, "share_of_its_oxygens_on_Hf": 0.78}}, "Si_O_Si_bridges": 47, "oxygens_on_one_Si": 3, "O_O_bonds": 0}, "structure_from_the_learned_potentials": {"cell_angstrom": [10.5, 10.5, 30.0], "elements": "O Si O O O Si Si Si Si O O Si O O Si O O Si O O O Si O O O O O Si Si Si O O O O O Si O Si O Si O O O Si Si O O O Si Si O O Si O Si O O O O O O Si O O Si O O O O O O Si Hf O O Hf O Hf O Hf O O Hf O Hf O O O O O Hf Hf Hf O O Hf O O O Hf O Hf O Hf O O O O Hf Hf Hf Hf O Hf O O O Hf O O O O O Hf O Hf O O O O Hf O O O O Hf O O O O O Hf O O O O W W O O O Al O O W O O O O O Al W O O Al O O O Al O", "tags": "00010110100001111010110111100011010001011100000110011110100001100101011122221121112222111111222122112222111122111222211221212211111221112122221111111111111111111111111111", "positions_angstrom": [[9.705, 2.914, 5.472], [5.353, 4.503, 6.883], [2.316, 9.972, 5.997], [6.026, 3.787, 10.788], [0.91, 6.389, 7.813], [9.179, 6.188, 12.191], [4.862, 9.116, 11.386], [0.956, 6.766, 6.214], [2.514, 7.398, 11.579], [6.154, 0.969, 8.079], [7.594, 1.298, 5.91], [10.492, 2.656, 8.623], [0.578, 3.699, 7.527], [7.684, 8.591, 10.44], [4.85, 2.736, 11.17], [1.65, 7.338, 10.198], [2.053, 10.311, 10.632], [9.18, 1.547, 6.249], [5.354, 9.879, 10.075], [6.654, 5.392, 6.504], [0.917, 3.731, 11.868], [2.087, 10.191, 12.333], [1.204, 1.643, 9.0], [0.522, 0.113, 12.671], [2.213, 7.113, 15.153], [5.535, 1.948, 12.36], [8.878, 4.569, 12.126], [7.882, 5.614, 7.509], [3.874, 9.891, 6.534], [2.011, 6.292, 8.998], [10.401, 6.326, 13.231], [6.536, 6.27, 10.186], [5.508, 2.968, 6.366], [2.518, 5.876, 12.166], [10.183, 0.298, 5.899], [0.75, 9.684, 6.462], [4.953, 0.424, 5.831], [7.888, 7.131, 9.802], [9.308, 1.839, 7.847], [2.255, 4.485, 11.349], [9.984, 0.081, 10.27], [3.492, 3.499, 11.626], [0.666, 5.363, 5.39], [6.073, 1.426, 6.513], [3.725, 6.947, 6.696], [9.153, 5.271, 6.665], [5.13, 4.514, 8.504], [2.15, 4.853, 9.749], [9.852, 3.422, 11.506], [10.303, 4.247, 6.206], [4.221, 5.457, 6.238], [9.844, 3.383, 9.892], [0.923, 0.1, 9.477], [8.496, 10.009, 12.451], [6.314, 4.775, 9.591], [3.804, 10.355, 8.098], [9.819, 3.363, 18.114], [2.442, 7.147, 5.76], [4.506, 8.368, 6.459], [0.769, 9.697, 8.096], [0.193, 8.203, 5.996], [7.632, 8.714, 12.069], [6.071, 8.937, 12.478], [7.91, 7.113, 8.16], [4.909, 0.551, 9.047], [3.901, 10.048, 12.306], [7.689, 4.542, 8.73], [4.429, 1.823, 9.898], [3.37, 6.848, 8.292], [4.061, 7.742, 11.155], [9.226, 6.544, 10.564], [9.696, 0.416, 11.845], [0.941, 6.525, 24.171], [0.932, 2.522, 22.603], [0.94, 5.048, 22.787], [4.439, 1.271, 24.183], [9.796, 3.775, 20.916], [7.133, 7.456, 20.405], [2.69, 5.374, 24.603], [1.135, 2.833, 20.546], [1.284, 1.547, 16.393], [1.512, 10.5, 18.42], [6.188, 3.934, 23.077], [6.191, 0.122, 24.61], [0.937, 1.267, 24.183], [7.937, 10.301, 22.789], [8.566, 6.042, 20.466], [3.827, 5.082, 18.91], [3.31, 3.261, 16.845], [10.292, 1.244, 20.027], [2.36, 2.363, 14.933], [6.288, 2.851, 19.304], [7.939, 6.523, 24.174], [4.435, 7.771, 22.596], [0.939, 10.303, 22.782], [10.233, 1.395, 17.662], [2.687, 2.564, 24.558], [7.934, 2.524, 22.598], [6.005, 3.266, 17.341], [3.087, 1.048, 17.814], [6.191, 7.814, 24.551], [7.938, 1.272, 24.182], [4.44, 10.299, 22.794], [2.689, 3.932, 23.082], [9.527, 9.524, 20.959], [0.528, 8.233, 19.078], [7.706, 4.375, 18.657], [7.843, 1.566, 19.012], [6.188, 9.186, 23.079], [9.688, 9.188, 23.068], [0.386, 5.719, 15.058], [4.456, 10.248, 14.375], [1.025, 4.733, 19.404], [4.439, 6.518, 24.178], [2.682, 7.816, 24.548], [9.681, 2.568, 24.559], [7.934, 7.774, 22.588], [0.972, 9.977, 20.267], [2.835, 9.02, 20.819], [9.69, 5.379, 24.601], [4.438, 5.047, 22.788], [6.601, 9.343, 20.88], [9.689, 7.819, 24.538], [4.343, 0.637, 20.684], [4.435, 2.52, 22.598], [2.687, 9.185, 23.074], [4.59, 5.596, 16.012], [2.369, 1.102, 20.816], [1.388, 4.035, 14.666], [1.764, 5.505, 16.95], [8.077, 3.535, 16.527], [9.69, 0.124, 24.599], [6.189, 5.372, 24.602], [7.955, 7.943, 18.669], [2.871, 4.036, 21.032], [8.09, 0.544, 20.669], [2.684, 0.122, 24.602], [10.173, 7.635, 16.259], [7.938, 5.051, 22.786], [0.941, 7.773, 22.585], [6.186, 2.565, 24.552], [9.687, 3.936, 23.082], [5.882, 4.215, 20.806], [6.671, 3.584, 14.985], [8.904, 1.828, 16.262], [4.298, 2.937, 14.601], [9.689, 8.151, 17.889], [3.657, 7.128, 16.137], [6.213, 1.375, 20.903], [4.401, 2.021, 19.163], [9.473, 9.937, 17.696], [3.929, 8.307, 19.518], [3.696, 0.535, 16.039], [9.249, 4.888, 15.691], [9.381, 4.824, 19.332], [5.091, 6.969, 20.144], [4.304, 9.996, 19.003], [8.072, 7.285, 12.722], [6.058, 0.696, 14.583], [9.778, 6.133, 18.198], [5.91, 2.33, 13.993], [2.383, 4.379, 18.146], [2.589, 0.728, 13.672], [9.325, 1.992, 12.051], [4.367, 5.11, 20.688], [3.478, 7.684, 17.858], [1.976, 8.529, 12.597], [1.82, 2.581, 18.628], [5.018, 3.803, 15.989], [4.617, 8.385, 15.3]]}, "structure_after_r2SCAN": {"cell_angstrom": [10.5, 10.5, 30.0], "elements": "O Si O O O Si Si Si Si O O Si O O Si O O Si O O O Si O O O O O Si Si Si O O O O O Si O Si O Si O O O Si Si O O O Si Si O O Si O Si O O O O O O Si O O Si O O O O O O Si Hf O O Hf O Hf O Hf O O Hf O Hf O O O O O Hf Hf Hf O O Hf O O O Hf O Hf O Hf O O O O Hf Hf Hf Hf O Hf O O O Hf O O O O O Hf O Hf O O O O Hf O O O O Hf O O O O O Hf O O O O W W O O O Al O O W O O O O O Al W O O Al O O O Al O", "tags": "00010110100001111010110111100011010001011100000110011110100001100101011122221121112222111111222122112222111122111222211221212211111221112122221111111111111111111111111111", "positions_angstrom": [[9.705, 2.914, 5.472], [5.353, 4.503, 6.883], [2.316, 9.972, 5.997], [5.999, 3.78, 10.79], [0.91, 6.389, 7.813], [9.137, 6.148, 12.188], [4.826, 9.098, 11.376], [0.956, 6.766, 6.214], [2.495, 7.35, 11.571], [6.154, 0.969, 8.079], [7.594, 1.298, 5.91], [10.492, 2.656, 8.623], [0.578, 3.699, 7.527], [7.677, 8.576, 10.429], [4.821, 2.724, 11.142], [1.623, 7.32, 10.201], [2.007, 10.259, 10.63], [9.18, 1.547, 6.249], [5.34, 9.89, 10.093], [6.654, 5.392, 6.504], [0.879, 3.729, 11.85], [2.021, 10.102, 12.322], [1.204, 1.643, 9.0], [0.456, 0.036, 12.641], [2.07, 6.806, 15.21], [5.488, 1.883, 12.302], [8.811, 4.537, 12.088], [7.882, 5.614, 7.509], [3.874, 9.891, 6.534], [2.011, 6.292, 8.998], [10.32, 6.195, 13.284], [6.543, 6.255, 10.195], [5.508, 2.968, 6.366], [2.498, 5.838, 12.166], [10.183, 0.298, 5.899], [0.75, 9.684, 6.462], [4.953, 0.424, 5.831], [7.89, 7.117, 9.796], [9.308, 1.839, 7.847], [2.23, 4.459, 11.333], [9.946, 0.092, 10.243], [3.462, 3.469, 11.616], [0.666, 5.363, 5.39], [6.073, 1.426, 6.513], [3.725, 6.947, 6.696], [9.153, 5.271, 6.665], [5.13, 4.514, 8.504], [2.144, 4.846, 9.74], [9.818, 3.408, 11.488], [10.303, 4.247, 6.206], [4.221, 5.457, 6.238], [9.822, 3.377, 9.88], [0.898, 0.098, 9.469], [8.424, 10.018, 12.426], [6.312, 4.762, 9.593], [3.804, 10.355, 8.098], [9.637, 2.994, 18.137], [2.442, 7.147, 5.76], [4.506, 8.368, 6.459], [0.769, 9.697, 8.096], [0.193, 8.203, 5.996], [7.598, 8.694, 12.052], [6.03, 8.861, 12.456], [7.91, 7.113, 8.16], [4.909, 0.551, 9.047], [3.847, 10.0, 12.308], [7.689, 4.542, 8.73], [4.399, 1.832, 9.859], [3.37, 6.848, 8.292], [4.029, 7.722, 11.134], [9.226, 6.532, 10.574], [9.643, 0.399, 11.818], [0.734, 6.115, 24.155], [0.725, 2.113, 22.586], [0.733, 4.638, 22.771], [4.232, 0.861, 24.167], [9.558, 3.397, 20.918], [6.915, 7.089, 20.366], [2.483, 4.965, 24.587], [0.887, 2.436, 20.532], [1.102, 1.241, 16.413], [1.296, 10.146, 18.414], [5.981, 3.524, 23.061], [5.983, -0.287, 24.593], [0.73, 0.858, 24.166], [7.729, 9.892, 22.772], [8.314, 5.646, 20.455], [3.579, 4.793, 18.928], [3.095, 2.99, 16.85], [10.076, 0.861, 20.036], [2.17, 2.129, 14.98], [6.119, 2.484, 19.269], [7.732, 6.114, 24.157], [4.228, 7.362, 22.579], [0.732, 9.893, 22.765], [10.005, 1.046, 17.625], [2.48, 2.155, 24.541], [7.727, 2.115, 22.581], [5.793, 2.889, 17.326], [2.876, 0.708, 17.844], [5.984, 7.404, 24.534], [7.731, 0.863, 24.165], [4.232, 9.889, 22.778], [2.482, 3.523, 23.065], [9.322, 9.124, 20.95], [0.313, 7.872, 19.041], [7.512, 4.008, 18.615], [7.658, 1.176, 18.983], [5.981, 8.776, 23.062], [9.481, 8.779, 23.051], [0.197, 5.461, 15.091], [4.302, 10.012, 14.406], [0.792, 4.381, 19.446], [4.232, 6.109, 24.162], [2.475, 7.407, 24.532], [9.474, 2.159, 24.543], [7.727, 7.364, 22.572], [0.769, 9.584, 20.241], [2.578, 8.59, 20.812], [9.483, 4.97, 24.585], [4.231, 4.638, 22.772], [6.408, 8.97, 20.864], [9.482, 7.41, 24.522], [4.149, 0.349, 20.708], [4.228, 2.111, 22.582], [2.48, 8.775, 23.057], [4.443, 5.308, 16.044], [2.156, 0.727, 20.795], [1.186, 3.775, 14.681], [1.485, 5.178, 17.003], [7.886, 3.233, 16.499], [9.483, -0.285, 24.583], [5.982, 4.963, 24.585], [7.734, 7.576, 18.64], [2.664, 3.642, 21.024], [7.883, 0.154, 20.644], [2.477, -0.287, 24.586], [9.957, 7.295, 16.244], [7.731, 4.642, 22.77], [0.734, 7.364, 22.568], [5.978, 2.156, 24.536], [9.48, 3.526, 23.066], [5.669, 3.837, 20.785], [6.482, 3.354, 14.997], [8.718, 1.524, 16.219], [4.115, 2.681, 14.608], [9.467, 7.809, 17.868], [3.547, 6.862, 16.129], [6.039, 1.029, 20.894], [4.209, 1.697, 19.179], [9.251, 9.59, 17.684], [3.724, 7.966, 19.53], [3.558, 0.242, 16.1], [9.066, 4.582, 15.688], [9.182, 4.473, 19.327], [4.896, 6.632, 20.13], [4.091, 9.665, 19.066], [8.066, 7.28, 12.72], [5.878, 0.496, 14.544], [9.566, 5.785, 18.204], [5.728, 2.132, 13.965], [2.148, 4.054, 18.165], [2.477, 0.518, 13.739], [9.32, 1.978, 12.053], [4.141, 4.703, 20.68], [3.314, 7.387, 17.848], [1.944, 8.45, 12.619], [1.636, 2.249, 18.648], [4.829, 3.521, 16.002], [4.501, 8.114, 15.28]]}, "run_times": ["melt and quench of 2 cells with the learned potential PET-MAD, 64 runs (170 atoms): 2,884 to 5,459 s each on 4 vCPUs (AMD EPYC).", "r²SCAN relaxation, 127 runs (170 atoms): 126 to 1,342 s each on 16 vCPUs (AMD EPYC, Intel Xeon).", "HSE06 single point, 4 runs (170 atoms): 478 to 1,537 s each on 16 vCPUs (AMD EPYC, Intel Xeon)."]}